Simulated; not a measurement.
{"formula": "Cu2CdGeSe2S2", "space_group": "C2", "property": "point defect", "of": {"defect": "Li on Cd's site"}, "method": {"name": "r²SCAN supercell at one k-point, searched from several starting structures in PBEsol, corrected for its size, and set against HSE06's band edges", "program": "VASP 6.6.1, with our DFT code for the band edges and the permittivity, and pydefect 0.10.1 for the correction", "known_error": "Twenty-four acceptors' levels were 0.26 eV from measured ones on average, and mostly too deep; formation energies were 0.5 eV off for Schottky and Frenkel pairs, nearly all in halides, and a like calculation of neutral oxygen vacancies was 0.8 eV off."}, "notes": ["Only the nearest neighbours are listed, so longer bonds may be left out.", "The remaining notes are on the crystal's structure and ground state.", "r²SCAN puts Cu's and Ag's filled d levels too high, so such a compound's gap is typically 0.6 to 1.1 eV too narrow, and can close."], "caution": "Some of these results are doubtful; see the notes after them.", "structure": {"cell": {"a": 12.092, "b": 5.626, "c": 5.64, "beta": 117.02}, "sites": [["Cu", "4c", 0.2505, 0, 0.2798], ["Cd", "2a", 0, 0.4955, 0], ["Ge", "2b", 0, 0.015, 0.5], ["Se", "4c", 0.1381, 0.7775, 0.8663], ["S", "4c", 0.1313, 0.2344, 0.4021]], "relaxed_in": "r²SCAN", "starting_structure": "a calculated one from the Open Quantum Materials Database"}, "values": {"host_band_gap_eV": 1.2, "stable_charges": [0, -1], "transition_levels": [{"charges": "0/-1", "above_valence_band_eV": 0.05, "below_conduction_band_eV": 1.15, "kind": "shallow acceptor"}], "formation_energy_with_fermi_level_at_valence_band_top_eV": {"0": 0.68, "-1": 0.73}, "formation_energy_with_fermi_level_in_mid_gap_eV": 0.13, "growth_for_these_energies": {"favours_the_defect": "most", "chemical_potentials_from_elements_at_0_K_eV": {"Li": -2.09, "Cd": -1.05}, "in_equilibrium_with": ["the phases into which the crystal would decompose, in its place", "elemental Ge", "solid CdSe from the Materials Project", "solid GeSe₂ from the Materials Project", "solid Li₂CdGeSe₄ from OQMD"]}}, "ground_state": {"method": "r²SCAN", "program": "our DFT code", "energy_above_hull_meV_per_atom": 12, "magnetic_order": "none"}, "notes_on_the_results": {"notes": ["Charges from +1 to −1 were calculated, in a supercell of 48 atoms whose images lie 10.4 Å apart. There, at one mean-value k-point, away from Γ, VASP relaxed ten defect structures with PBEsol, and then, with r²SCAN, the best at each charge that the defect held. A relaxation stops, often at its first step in the second functional, once it is predicted to gain under 4 meV more in the first or 8 meV in the second, and that gain is counted. One that runs out of steps may have up to 50 meV left. The size correction (after Kumagai and Oba) uses a static permittivity of 11.2 to 11.5 by axis, from our DFT code's perturbation theory with r²SCAN. That functional gives this crystal a direct gap of only 0.44 eV, so the permittivity is a rough one, from a coarse k-mesh that avoids the points of high symmetry.", "Aligned by the mean electrostatic potential, HSE06's valence-band top lies 0.59 eV below r²SCAN's, and its conduction-band bottom 0.15 eV above r²SCAN's, whose gap is 0.46 eV with the supercell's settings. Unless it is said below, a deep level stays put while those edges move, so its depth changes by that edge's shift.", "The level (0/−1) is shallow: no deeper state of its hole was found by a search that began in PBEsol, and a hydrogen-like model with a calculated band mass of 0.5 free-electron masses binds it by roughly 0.052 eV.", "At a charge of −1, it has 2 S at 2.46 Å and 2 Se at 2.60 Å, where Cd had 2 S at 2.56 Å and 2 Se at 2.65 Å.", "These energies put the crystal 12 meV per atom above its competing phases of other formulas, which is within the functional's error, so it is taken as level with them, which narrows the chemical potentials' range or fixes them.", "With the Fermi level at the valence-band top, the formation energy is 2.03 eV at a charge of +1. By these runs that charge is never stable, and in a larger cell the defect may not keep it.", "With the Fermi level less than 0.47 eV below the conduction-band bottom its energy is below zero, so it would form until it had pushed the Fermi level back."]}, "run_times": {"this_property": ["Our DFT code, r²SCAN single point (8 atoms, 60 k-points): 11 s on 4 vCPUs (Intel Xeon 6975P-C).", "Our DFT code, HSE06 single point with band energies (8 atoms, 5×5×5 k-mesh, bands at 2 k-points): 2.0 min on 16 vCPUs (AMD EPYC).", "Our DFT code, r²SCAN single point with band energies (8 atoms, 5×5×5 k-mesh, bands at 4 k-points): 14 s on 4 vCPUs (AMD EPYC).", "Our DFT code, r²SCAN DFPT permittivity and Born charges with their ground state (8 atoms, 48 k-points): 1.8 min on 16 vCPUs (AMD EPYC).", "Our DFT code, r²SCAN DFPT Γ-point phonons with their ground state (8 atoms, 48 k-points): 12 min on 16 vCPUs (AMD EPYC).", "pydefect, finite-size charge corrections, 9 runs: 2 to 3 s each on 4 vCPUs, summing to 19 s.", "Its runs, timed or not, include those on the perfect crystal, and any on an element, but not those behind its hull of competing phases."]}}